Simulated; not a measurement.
{"formula": "LaTaRh2Sb2", "space_group": "Pmn2_1", "property": "electric field gradients and quadrupole couplings", "method": {"name": "r²SCAN", "program": "dft", "known_error": "In our tests on 74 crystals, 83 quadrupole couplings of various elements lay typically 10% from the measured ones, and within 25% four times in five, though small ones can be far off."}, "notes": ["The gradients are for atoms at rest. Vzz is the tensor's principal value of largest size. A coupling is the size of eQVzz/h, for the isotope's tabulated quadrupole moment Q (Stone, IAEA, INDC(NDS)-0833, 2021). A site's number counts its element's sites in the structure's order.", "Spin–orbit coupling is left out, which can move the gradients at and beside Ta and Sb. In our tests it moved some heavy elements' by next to nothing, and Bi's in Bi₂Se₃ by over half."], "caution": "Some of these results are doubtful; see the notes after them.", "structure": {"cell": {"a": 4.483, "b": 9.324, "c": 6.5}, "sites": [["La", "2a", 0, 0.1174, 0], ["Ta", "2a", 0, 0.6126, 0.0055], ["Rh", "2a", 0, 0.3976, 0.2682], ["Rh", "2a", 0, 0.8266, 0.2218], ["Sb", "2a", 0, 0.1513, 0.4961], ["Sb", "2a", 0, 0.6183, 0.5191]], "relaxed_in": "r²SCAN", "starting_structure": "a calculated one from the Open Quantum Materials Database"}, "values": {"sites": {"La": {"Vzz_1e21_V_per_m2": -6.95, "asymmetry": 0.76, "isotope": "139La", "quadrupole_coupling_size_MHz": 34.6, "highest_NQR_line_MHz": 6.96}, "Ta": {"Vzz_1e21_V_per_m2": 3.82, "asymmetry": 0.67, "isotope": "181Ta", "quadrupole_coupling_size_MHz": 292, "highest_NQR_line_MHz": 59.7}, "Rh1": {"Vzz_1e21_V_per_m2": -3.38, "asymmetry": 0.15}, "Rh2": {"Vzz_1e21_V_per_m2": 20.3, "asymmetry": 0.2}, "Sb1": {"Vzz_1e21_V_per_m2": -9.04, "asymmetry": 0.59, "Vzz_axis": "along c", "isotope": "121Sb", "quadrupole_coupling_size_MHz": 119, "highest_NQR_line_MHz": 33.6}, "Sb2": {"Vzz_1e21_V_per_m2": 7.35, "asymmetry": 0.92, "Vzz_axis": "along c", "isotope": "121Sb", "quadrupole_coupling_size_MHz": 96.4, "highest_NQR_line_MHz": 25.9}}}, "ground_state": {"method": "r²SCAN", "program": "dft", "energy_above_hull_meV_per_atom": 54, "magnetic_order": "none"}, "notes_on_the_results": {"notes": ["By Löwdin's projections, Sb1's p orbital along the axis of Vzz holds 1.24 electrons, and the two across it 1.21 each on average; Sb2's p orbital along the axis of Vzz holds 1.18 electrons, and the two across it 1.21 each on average. These counts move charge from anions to cations, so they compare only between sites with like neighbours, and to about 0.03 electron. In our tests an imbalance of under 0.2 electron followed the gradient poorly.", "Where the asymmetry is near 1, Vzz's sign and axis say little.", "The remaining notes are on the crystal's structure and ground state.", "Without spin–orbit coupling, a narrow gap in r²SCAN of a compound of Sb, Te, Hg or Tl can be too wide as well as too narrow."]}, "run_times": {"this_property": ["r²SCAN single point with electric field gradients (12 atoms, 140 k-points): 43 s on 4 vCPUs (AMD EPYC).", "r²SCAN single point (12 atoms, 140 k-points): 51 s on 4 vCPUs (AMD EPYC).", "Together these used 6.3 vCPU-minutes."]}}